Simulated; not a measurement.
{"series": "Ions by the loss of CF3 from Al(CF3)X, in the gas", "what_changes": "the ligand X", "about": "These values are gathered from the members' own records, and the series may have further members that aren't given here. A pair of members is compared in the methods that have both. The methods disagree on it if two put it in opposite orders, each by more than any stated margin, and it's otherwise too close to tell if one is within that margin. Signs are counted likewise. A percentage is null where the mean size is within the margin. Agreement between methods doesn't show that they're right.", "quantities": [{"quantity": "the threshold at 0 K of dissociative attachment, with the electron on what is lost, in eV", "methods_and_checks": ["A threshold is the least energy that an electron has to bring for the parts at rest, with no barrier or resonance calculated, and a negative one means that the step gives out energy. Single points in PySCF, in a triple-zeta basis with diffuse functions (quadruple zeta for CCSD(T)), on ωB97X-D3(BJ) structures, with a shared spin–orbit shift and, unless the value is vertical, zero-point energy. A member may never have been made. Each ion has the lowest form that any start reached. Other isomers weren't searched for, and may lie lower. Thresholds of attachment aren't checked against measurements."], "members": [{"member": "e⁻ + AlH(CF3) → AlH + CF3⁻ (X = H)", "ωB97M-V": -0.03, "PBE0-D3(BJ)": 0.39, "r²SCAN-D4": 0.49, "B2GP-PLYP-D3(BJ)": 0.22, "CCSD(T)": 0.1}, {"member": "e⁻ + AlMe(CF3) → AlMe + CF3⁻ (X = Me)", "ωB97M-V": -0.03, "PBE0-D3(BJ)": 0.37, "r²SCAN-D4": 0.46, "B2GP-PLYP-D3(BJ)": 0.19, "CCSD(T)": 0.06}, {"member": "e⁻ + Al(CF3)2 → Al(CF3) + CF3⁻ (X = CF3, trifluoromethyl)", "ωB97M-V": -0.31, "PBE0-D3(BJ)": 0.14, "r²SCAN-D4": 0.25, "B2GP-PLYP-D3(BJ)": -0.08, "CCSD(T)": -0.21}, {"member": "e⁻ + Al(CF3)Cl → AlCl + CF3⁻ (X = Cl)", "ωB97M-V": -0.65, "PBE0-D3(BJ)": -0.21, "r²SCAN-D4": -0.1, "B2GP-PLYP-D3(BJ)": -0.41, "CCSD(T)": -0.51}], "agreement": {"margin": 0.05, "all methods": {"on_each_member's_sign": {"agree": 1, "disagree": 1, "too_close_to_tell": 2}, "on_each_pair's_order": {"agree": 5, "disagree": 0, "too_close_to_tell": 1}}, "PBE0-D3(BJ) against ωB97M-V": {"on_each_member's_sign": {"agree": 1, "disagree": 1, "too_close_to_tell": 2}, "on_each_pair's_order": {"agree": 5, "disagree": 0, "too_close_to_tell": 1}, "mean_difference": 0.428, "mean_absolute_difference_as_percent_of_the_mean_size": 167.6, "mean_absolute_difference_in_changes_between_members_as_percent_of_their_mean_size": 7.9}, "r²SCAN-D4 against ωB97M-V": {"on_each_member's_sign": {"agree": 1, "disagree": 1, "too_close_to_tell": 2}, "on_each_pair's_order": {"agree": 5, "disagree": 0, "too_close_to_tell": 1}, "mean_difference": 0.53, "mean_absolute_difference_as_percent_of_the_mean_size": 207.8, "mean_absolute_difference_in_changes_between_members_as_percent_of_their_mean_size": 11.2}, "B2GP-PLYP-D3(BJ) against ωB97M-V": {"on_each_member's_sign": {"agree": 2, "disagree": 0, "too_close_to_tell": 2}, "on_each_pair's_order": {"agree": 5, "disagree": 0, "too_close_to_tell": 1}, "mean_difference": 0.235, "mean_absolute_difference_as_percent_of_the_mean_size": 92.2, "mean_absolute_difference_in_changes_between_members_as_percent_of_their_mean_size": 4.7}, "CCSD(T) against ωB97M-V": {"on_each_member's_sign": {"agree": 2, "disagree": 0, "too_close_to_tell": 2}, "on_each_pair's_order": {"agree": 5, "disagree": 0, "too_close_to_tell": 1}, "mean_difference": 0.115, "mean_absolute_difference_as_percent_of_the_mean_size": 45.1, "mean_absolute_difference_in_changes_between_members_as_percent_of_their_mean_size": 8.4}}}, {"quantity": "the threshold at 0 K of dissociative ionisation, in eV", "methods_and_checks": ["A threshold is the least energy that an electron has to bring for the parts at rest, with no barrier or resonance calculated, and a negative one means that the step gives out energy. Single points in PySCF, in a triple-zeta basis with diffuse functions (quadruple zeta for CCSD(T)), on ωB97X-D3(BJ) structures, with a shared spin–orbit shift and, unless the value is vertical, zero-point energy. A member may never have been made. Each ion has the lowest form that any start reached. Other isomers weren't searched for, and may lie lower. The check that follows covers only the members that are marked as within it. On 16 measured thresholds of dissociative ionisation (of halomethanes, three hydrides and three carbonyls), ωB97M-V is off by a mean of 0.25 eV (2.1%), which passes the limit of 3% that was set beforehand, as do its trends."], "members": [{"member": "e⁻ + AlH(CF3) → AlH⁺ + CF3 + 2 e⁻ (X = H)", "ωB97M-V": 10.01, "PBE0-D3(BJ)": 10.02, "r²SCAN-D4": 10.01, "B2GP-PLYP-D3(BJ)": 9.98, "CCSD(T)": 10.15}, {"member": "e⁻ + AlMe(CF3) → AlMe⁺ + CF3 + 2 e⁻ (X = Me)", "ωB97M-V": 9.54, "PBE0-D3(BJ)": 9.51, "r²SCAN-D4": 9.52, "B2GP-PLYP-D3(BJ)": 9.52, "CCSD(T)": 9.68}, {"member": "e⁻ + Al(CF3)2 → Al(CF3)⁺ + CF3 + 2 e⁻ (X = CF3, trifluoromethyl)", "ωB97M-V": 10.15, "PBE0-D3(BJ)": 10.12, "r²SCAN-D4": 10.16, "B2GP-PLYP-D3(BJ)": 10.21, "CCSD(T)": 10.37}, {"member": "e⁻ + Al(CF3)Cl → AlCl⁺ + CF3 + 2 e⁻ (X = Cl)", "ωB97M-V": 10.47, "PBE0-D3(BJ)": 10.42, "r²SCAN-D4": 10.38, "B2GP-PLYP-D3(BJ)": 10.38, "CCSD(T)": 10.5}], "agreement": {"margin": 0.05, "all methods": {"on_each_member's_sign": {"agree": 4, "disagree": 0}, "on_each_pair's_order": {"agree": 6, "disagree": 0}}, "PBE0-D3(BJ) against ωB97M-V": {"on_each_member's_sign": {"agree": 4, "disagree": 0}, "on_each_pair's_order": {"agree": 6, "disagree": 0}, "mean_difference": -0.025, "mean_absolute_difference_as_percent_of_the_mean_size": 0.3, "mean_absolute_difference_in_changes_between_members_as_percent_of_their_mean_size": 6.1}, "r²SCAN-D4 against ωB97M-V": {"on_each_member's_sign": {"agree": 4, "disagree": 0}, "on_each_pair's_order": {"agree": 6, "disagree": 0}, "mean_difference": -0.025, "mean_absolute_difference_as_percent_of_the_mean_size": 0.3, "mean_absolute_difference_in_changes_between_members_as_percent_of_their_mean_size": 10.9}, "B2GP-PLYP-D3(BJ) against ωB97M-V": {"on_each_member's_sign": {"agree": 4, "disagree": 0}, "on_each_pair's_order": {"agree": 6, "disagree": 0}, "mean_difference": -0.02, "mean_absolute_difference_as_percent_of_the_mean_size": 0.5, "mean_absolute_difference_in_changes_between_members_as_percent_of_their_mean_size": 15.7}, "CCSD(T) against ωB97M-V": {"on_each_member's_sign": {"agree": 4, "disagree": 0}, "on_each_pair's_order": {"agree": 6, "disagree": 0}, "mean_difference": 0.132, "mean_absolute_difference_as_percent_of_the_mean_size": 1.3, "mean_absolute_difference_in_changes_between_members_as_percent_of_their_mean_size": 19.5}}}, {"quantity": "the threshold at 0 K of dissociative attachment, with the electron on what remains, in eV", "methods_and_checks": ["A threshold is the least energy that an electron has to bring for the parts at rest, with no barrier or resonance calculated, and a negative one means that the step gives out energy. Single points in PySCF, in a triple-zeta basis with diffuse functions (quadruple zeta for CCSD(T)), on ωB97X-D3(BJ) structures, with a shared spin–orbit shift and, unless the value is vertical, zero-point energy. A member may never have been made. Each ion has the lowest form that any start reached. Other isomers weren't searched for, and may lie lower. Thresholds of attachment aren't checked against measurements."], "members": [{"member": "e⁻ + AlH(CF3) → AlH⁻ + CF3 (X = H)", "ωB97M-V": 1.75, "PBE0-D3(BJ)": 1.56, "r²SCAN-D4": 1.57, "B2GP-PLYP-D3(BJ)": 1.76, "CCSD(T)": 1.66}, {"member": "e⁻ + Al(CF3)2 → Al(CF3)⁻ + CF3 (X = CF3, trifluoromethyl)", "ωB97M-V": 1.02, "PBE0-D3(BJ)": 0.87, "r²SCAN-D4": 0.88, "B2GP-PLYP-D3(BJ)": 0.96, "CCSD(T)": 0.88}, {"member": "e⁻ + Al(CF3)Cl → AlCl⁻ + CF3 (X = Cl)", "ωB97M-V": 1.17, "PBE0-D3(BJ)": 1.02, "r²SCAN-D4": 1.08, "B2GP-PLYP-D3(BJ)": 1.16, "CCSD(T)": 1.11}], "agreement": {"margin": 0.05, "all methods": {"on_each_member's_sign": {"agree": 3, "disagree": 0}, "on_each_pair's_order": {"agree": 3, "disagree": 0}}, "PBE0-D3(BJ) against ωB97M-V": {"on_each_member's_sign": {"agree": 3, "disagree": 0}, "on_each_pair's_order": {"agree": 3, "disagree": 0}, "mean_difference": -0.163, "mean_absolute_difference_as_percent_of_the_mean_size": 12.4, "mean_absolute_difference_in_changes_between_members_as_percent_of_their_mean_size": 5.5}, "r²SCAN-D4 against ωB97M-V": {"on_each_member's_sign": {"agree": 3, "disagree": 0}, "on_each_pair's_order": {"agree": 3, "disagree": 0}, "mean_difference": -0.137, "mean_absolute_difference_as_percent_of_the_mean_size": 10.4, "mean_absolute_difference_in_changes_between_members_as_percent_of_their_mean_size": 12.3}, "B2GP-PLYP-D3(BJ) against ωB97M-V": {"on_each_member's_sign": {"agree": 3, "disagree": 0}, "on_each_pair's_order": {"agree": 3, "disagree": 0}, "mean_difference": -0.02, "mean_absolute_difference_as_percent_of_the_mean_size": 2.0, "mean_absolute_difference_in_changes_between_members_as_percent_of_their_mean_size": 9.6}, "CCSD(T) against ωB97M-V": {"on_each_member's_sign": {"agree": 3, "disagree": 0}, "on_each_pair's_order": {"agree": 3, "disagree": 0}, "mean_difference": -0.0967, "mean_absolute_difference_as_percent_of_the_mean_size": 7.4, "mean_absolute_difference_in_changes_between_members_as_percent_of_their_mean_size": 11.0}}}]}